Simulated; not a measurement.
{"formula": "La2Ni4PdGe3", "space_group": "P-4m2", "property": "orbital make-up of the electronic states", "method": {"name": "r²SCAN, with Löwdin's projections of the states", "program": "our DFT code", "known_error": "In our tests on 61 crystals, our DFT code and VASP agreed within 0.05 eV on a centre and 1 point on a share nine times in ten, but another choice of orbitals often changes a share by 10 to 60% of itself, and typically moves a centre by 0.1 eV, or by 0.3 for an early metal's d and 0.7 for a metal's p."}, "notes": ["Our DFT code projects the states on free atoms' orbitals, made orthogonal by Löwdin's method, and our own script averages over energy, so counts and shares are approximate.", "A shell's centre is the mean energy of the middle 80% of its filled states, over all its element's atoms, and its marks are the means around their 10% and 90% points. Its count includes its share of the bonds, so a formally empty shell has one too.", "Energies are from the Fermi level, and states are counted down to −12 eV, or −17 for La 5d, Ge 4s and Ge 4p. A shell may have gaps between its marks, so its centre is a mean and needn't be a level. Weight in a distant band can pull a mark far out, and the centre too.", "Densities of states are of both spins, and are converged to about 5%, except beside narrow peaks and in dips. Those at the Fermi level are averaged over about 0.1 eV, so beside a steep edge they take in its tail.", "The rest of the states lies in shells that aren't named, such as most elements' outer s, or in no orbital, as between the atoms. Most metals' empty p shells aren't projected on, so their neighbours' counts and shares take in part of that weight.", "The d shell of La is wide enough to take in part of the neighbours' states, so its weight in the filled states and at the Fermi level can be too high.", "The f shell of La is empty in the free atom, so its count is mixed in from other states, and its weight in the filled states and at the Fermi level depends much on the projection."], "values": {"filled_shells": {"La 5d": {"electrons_per_atom": 2.2, "centre_eV": -2.76, "lower_mark_eV": -7.7, "upper_mark_eV": -0.4}, "La 4f": {"electrons_per_atom": 0.2, "centre_eV": -1.87, "lower_mark_eV": -4.7, "upper_mark_eV": -0.2}, "Ni 3d": {"electrons_per_atom": 8.9, "centre_eV": -1.84, "lower_mark_eV": -3.3, "upper_mark_eV": -0.7}, "Pd 4d": {"electrons_per_atom": 9.3, "centre_eV": -3.22, "lower_mark_eV": -4.4, "upper_mark_eV": -1.0}, "Ge 4s": {"electrons_per_atom": 1.4, "centre_eV": -8.97, "lower_mark_eV": -9.9, "upper_mark_eV": -4.9}, "Ge 4p": {"electrons_per_atom": 3.1, "centre_eV": -3.19, "lower_mark_eV": -5.4, "upper_mark_eV": -0.7}}, "states_at_the_fermi_level_per_eV_per_atom": 0.73, "mean_states_per_eV_per_atom_in_ranges_from_the_fermi_level": {"−1.5 to 0 eV": 1.2, "−0.3 to 0 eV": 0.78, "0 to 0.3 eV": 0.69, "0 to 1.5 eV": 0.5}, "shares_at_the_fermi_level_percent": {"Ni 3d": 41, "Ge 4p": 23, "La 5d": 18, "Pd 4d": 6, "La 4f": 2, "Ge 4s": 2, "the rest": 8}, "states_at_the_fermi_level_per_eV_per_atom_of_its_element": {"La 5d": 0.66, "La 4f": 0.089, "Ni 3d": 0.75, "Pd 4d": 0.44, "Ge 4s": 0.044, "Ge 4p": 0.57}}, "structure": {"cell": {"a": 4.178, "c": 9.821}, "sites": [["La", "2g", 0, 0.5, 0.2517], ["Ni", "1a", 0, 0, 0], ["Ni", "1b", 0.5, 0.5, 0], ["Ni", "2g", 0, 0.5, 0.6384], ["Pd", "1c", 0.5, 0.5, 0.5], ["Ge", "1d", 0, 0, 0.5], ["Ge", "2g", 0, 0.5, 0.8803]], "relaxed_in": "r²SCAN", "starting_structure": "a calculated one from the Alexandria database"}, "ground_state": {"method": "r²SCAN", "program": "our DFT code", "energy_above_hull_meV_per_atom": 38, "magnetic_order": "none"}, "notes_on_the_results": {"notes": ["Within 1.5 eV of the Fermi level the density of states, per eV and atom and averaged over about 0.1 eV, is highest (2.29) at the lower end of that range. Within 1.5 eV of the Fermi level it is lowest (0.33) at +0.85 eV."]}, "run_times": {"this_property": ["Our DFT code, r²SCAN single point with density of states (10 atoms, 324 k-points, 1,792-point k-mesh for the density of states): 38 s on 16 vCPUs (AMD EPYC)."]}}